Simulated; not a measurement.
{"series": "Mo(CH2CHCH2)Cp(CO)2* → Mo(CH2CCH2)Cp(CO)2* + H* (Cp is cyclopentadienyl, C5H5), on the clean faces of conductors", "what_changes": "the face", "about": "These values are gathered from the members' own records, and the series may have further members that aren't given here. A pair of members is compared in the methods that have both. The methods disagree on it if two put it in opposite orders, each by more than any stated margin, and it's otherwise too close to tell if one is within that margin. Signs are counted likewise. A percentage is null where the mean size is within the margin. Agreement between methods doesn't show that they're right.", "quantities": [{"quantity": "the reaction's energy, in eV", "methods_and_checks": ["Plane-wave PAW DFT. rev-vdW-DF2 made the structures and vibrations, from starts that learned potentials proposed, and r²SCAN+rVV10, optB88-vdW and RPBE are single points on those structures. optB88-vdW is close kin to rev-vdW-DF2, so their agreement shows little, and RPBE has no dispersion, so it binds large fragments too weakly. A star marks what is adsorbed. Each fragment is alone in its cell on a clean face, where a film that grows is crowded and rough. Energies are electronic, with no zero-point energy unless they say so. Against 9 binding energies of H, O and small molecules on Ru, Rh and Ir, derived from measurements, the mean absolute error was 0.33 eV (29% of the mean size) in rev-vdW-DF2, 0.49 (43%) in r²SCAN+rVV10, 0.33 (29%) in optB88-vdW and 0.29 (25%) in RPBE. In rev-vdW-DF2, all of them were too strong. RPBE's error is mostly that of NH₃ and two alkanes, which it binds too weakly or not at all. In rev-vdW-DF2, 7 differences between them of over 0.2 eV (0.61 on average) were 25% off, and 100% had the right sign. So rev-vdW-DF2 missed our pass mark (0.2 eV and 25%, with differences under 50% off and 85% right in sign). Trends between faces are barely tested. No measured case had a halogen, a precursor or a large ligand, or was on Mo or a compound. In all 26 whole reactions that were checked against tabulated enthalpies (of metal halides, carbonyls and RuO₄), all four methods put the way from the gaseous precursor to the film too far uphill, by a mean 1.6 to 1.9 eV a molecule (47% to 57% of the mean size). Their spread doesn't show this error, and how it's shared among the steps is unknown."], "members": [{"member": "Mo(111)", "rev-vdW-DF2": -0.39, "r²SCAN+rVV10": -0.39, "optB88-vdW": -0.41, "RPBE": -0.33}, {"member": "Mo(321)", "note": "Mo(CH2CHCH2)Cp(CO)2* has a ring that lies on the slab, and holds its Mo by only one carbon, so it's well on the way to splitting.", "rev-vdW-DF2": -0.5, "r²SCAN+rVV10": -0.65, "optB88-vdW": -0.59, "RPBE": -0.62}], "agreement": {"margin": 0.05, "all methods but RPBE": {"on_each_member's_sign": {"agree": 2, "disagree": 0}, "on_each_pair's_order": {"agree": 1, "disagree": 0}}, "all methods": {"on_each_member's_sign": {"agree": 2, "disagree": 0}, "on_each_pair's_order": {"agree": 1, "disagree": 0}}, "r²SCAN+rVV10 against rev-vdW-DF2": {"on_each_member's_sign": {"agree": 2, "disagree": 0}, "on_each_pair's_order": {"agree": 1, "disagree": 0}, "mean_difference": -0.075, "mean_absolute_difference_as_percent_of_the_mean_size": 16.9, "mean_absolute_difference_in_changes_between_members_as_percent_of_their_mean_size": 136.4}, "optB88-vdW against rev-vdW-DF2": {"on_each_member's_sign": {"agree": 2, "disagree": 0}, "on_each_pair's_order": {"agree": 1, "disagree": 0}, "mean_difference": -0.055, "mean_absolute_difference_as_percent_of_the_mean_size": 12.4, "mean_absolute_difference_in_changes_between_members_as_percent_of_their_mean_size": 63.6}, "RPBE against rev-vdW-DF2": {"on_each_member's_sign": {"agree": 2, "disagree": 0}, "on_each_pair's_order": {"agree": 1, "disagree": 0}, "mean_difference": -0.03, "mean_absolute_difference_as_percent_of_the_mean_size": 20.2, "mean_absolute_difference_in_changes_between_members_as_percent_of_their_mean_size": 163.6}}}, {"quantity": "the barrier, as the rise from the reactants to the highest of them, the top and the products, in eV", "methods_and_checks": ["Plane-wave PAW DFT. rev-vdW-DF2 made the structures and vibrations, from starts that learned potentials proposed, and r²SCAN+rVV10, optB88-vdW and RPBE are single points on those structures. optB88-vdW is close kin to rev-vdW-DF2, so their agreement shows little, and RPBE has no dispersion, so it binds large fragments too weakly. A star marks what is adsorbed. Each fragment is alone in its cell on a clean face, where a film that grows is crowded and rough. Energies are electronic, with no zero-point energy unless they say so. Against 15 barriers of small molecules on Ru, Rh, Ir and NiAl, derived from measurements (three are those of functionals that match molecular beams, one of them RPBE), the mean absolute error was 0.41 eV (46% of the mean size) in rev-vdW-DF2, 0.50 (55%) in r²SCAN+rVV10, 0.35 (39%) in optB88-vdW and 0.16 (18%) in RPBE. On average rev-vdW-DF2 put the 7 from the gas 0.56 eV (77%) too low, the 5 splittings on the surface 0.29 eV (31%) too low and the 3 recombinations 0.28 eV (22%) too high. In rev-vdW-DF2, 29 differences between them of over 0.2 eV (0.87 on average) were 58% off, and 86% had the right sign. So rev-vdW-DF2 missed our pass mark (0.2 eV and 25%, with differences under 50% off and 85% right in sign). RPBE met it. Trends between faces are barely tested. No measured case had a halogen, a precursor or a large ligand, or was on Mo or a silicide. In all 26 whole reactions that were checked against tabulated enthalpies (of metal halides, carbonyls and RuO₄), all four methods put the way from the gaseous precursor to the film too far uphill, by a mean 1.6 to 1.9 eV a molecule (47% to 57% of the mean size). Their spread doesn't show this error, and how it's shared among the steps is unknown."], "members": [{"member": "Mo(111)", "rev-vdW-DF2": 0.96, "r²SCAN+rVV10": 1.1, "optB88-vdW": 0.97, "RPBE": 1.09}, {"member": "Mo(321)", "note": "Mo(CH2CHCH2)Cp(CO)2* has a ring that lies on the slab, and holds its Mo by only one carbon, so it's well on the way to splitting. ", "rev-vdW-DF2": 0.78, "r²SCAN+rVV10": 0.8, "optB88-vdW": 0.54, "RPBE": 0.04}], "agreement": {"margin": 0.05, "all methods but RPBE": {"on_each_member's_sign": {"agree": 2, "disagree": 0}, "on_each_pair's_order": {"agree": 1, "disagree": 0}}, "all methods": {"on_each_member's_sign": {"agree": 1, "disagree": 0, "too_close_to_tell": 1}, "on_each_pair's_order": {"agree": 1, "disagree": 0}}, "r²SCAN+rVV10 against rev-vdW-DF2": {"on_each_member's_sign": {"agree": 2, "disagree": 0}, "on_each_pair's_order": {"agree": 1, "disagree": 0}, "mean_difference": 0.08, "mean_absolute_difference_as_percent_of_the_mean_size": 9.2, "mean_absolute_difference_in_changes_between_members_as_percent_of_their_mean_size": 66.7}, "optB88-vdW against rev-vdW-DF2": {"on_each_member's_sign": {"agree": 2, "disagree": 0}, "on_each_pair's_order": {"agree": 1, "disagree": 0}, "mean_difference": -0.115, "mean_absolute_difference_as_percent_of_the_mean_size": 14.4, "mean_absolute_difference_in_changes_between_members_as_percent_of_their_mean_size": 138.9}, "RPBE against rev-vdW-DF2": {"on_each_member's_sign": {"agree": 1, "disagree": 0, "too_close_to_tell": 1}, "on_each_pair's_order": {"agree": 1, "disagree": 0}, "mean_difference": -0.305, "mean_absolute_difference_as_percent_of_the_mean_size": 50.0, "mean_absolute_difference_in_changes_between_members_as_percent_of_their_mean_size": 483.3}}}]}